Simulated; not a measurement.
{"material": "amorphous Ge₂₇Sb₂₅Ga₁₇Te₃₁", "family": "selector and phase-change alloys", "design": {"base": "Sb", "second": "Te", "second_percent": 31, "third": "Ge", "third_percent": 27, "fourth": "Ga", "fourth_percent": 17}, "nominal_atomic_percent": {"Ga": 17.0, "Ge": 27.0, "Sb": 25.0, "Te": 31.0}, "method": "One cell of this glass, which learned potentials quenched from the melt and DFT then relaxed. One cell's values scatter about the glass's. The melts were cooled under a load, which was chosen to bring six trial glasses near their measured densities. So fast a quench leaves more disorder than a real glass has, and the composition may really crystallise or unmix. VASP then calculated the cells in r²SCAN+rVV10 at one k-point, without spin. A cell counts as relaxed if no force is over 0.15 eV/Å. A learned potential proposes how the ions follow a strain or a field, and directions in which it slides are pinned. That can leave one cell's modulus a fifth too high. The moduli are Voigt's averages, an upper bound. Neighbours are counted within 0.4 Å of the sum of their covalent radii but not across four-membered rings, and their means are over the atoms. The mean bond length averages each kind of bond's median. The formation energy is from the elements' crystals and molecules, whose runs had their own cutoff and k-meshes, with no correction. The electrons' responses are plain r²SCAN's. The spectrum is of independent electrons on a finer mesh, with the empty bands raised by HSE06's shift. Tauc's line is fitted where α is 100,000 to 400,000 per cm. The index is at 1550 nm, from that spectrum alone. The index leaves out the defects' absorption, below the Tauc gap or under 0.25 eV in r²SCAN. A nearly gapless cell's index can be a fifth from the others'.", "check_against_measurements": {"summary": "Against measurements on chalcogenide films and glasses, this method's mean error, and its root-mean-square error in a change, were: density 3% low and 4% (32 cases, and 1 with no value); Young's modulus 14% low and 20% (32 cases); index 7% high and 11% (18 cases); dielectric constant κ 4% high and 24% (8 cases, and 2 with no value); Tauc gap 22% low and 29% (27 cases). Over amorphous materials of all sorts, they were 1% high and 2% for 50 bond lengths, and 1% high and 13% for 53 coordination numbers. Between like materials the Tauc gap did no better than predicting no change. There were too few cases to judge dielectric constant κ. No formation energy or thermal conductivity was compared.", "properties": {"density": {"bar": "met", "least_change_taken_as_resolved": "10%"}, "Young's modulus": {"bar": "missed, with an error in a change of 20%, against a bar of 13% and 44% for predicting no change", "least_change_taken_as_resolved": "22%"}, "refractive index": {"bar": "missed, with an error in a change of 11%, against a bar of 3.5% and 22% for predicting no change", "least_change_taken_as_resolved": "13%"}, "mean bond length": {"bar": "missed, with an error in a change of 2.7% among films, against a bar of 2% and 22% for predicting no change", "least_change_taken_as_resolved": "4%"}, "mean coordination number": {"bar": "missed, with an error in a change of 13% (15% among films), against a bar of 10% and 69% for predicting no change", "least_change_taken_as_resolved": "17%"}}, "failed": {"Tauc gap, between like materials": "an error in a change of 29%, against a bar of 9% and 24% for predicting no change"}}, "doubts": ["Its gap in r²SCAN is under 0.25 eV on the spectrum's finer mesh, and defect levels often inflate such a cell's ε∞, which here is 19.1."], "atoms_in_the_cell": {"Ga": 17, "Ge": 27, "Sb": 25, "Te": 31}, "density_g_per_cm3": 5.587, "youngs_modulus_gpa": 38.649, "mean_coordination": 3.28, "mean_bond_length_angstrom": 2.674, "formation_energy_ev_per_atom": 0.005, "refractive_index": 4.606, "tauc_gap_ev": 0.549, "bulk_modulus_gpa": 26.149, "shear_modulus_gpa": 15.414, "electronic_dielectric_constant": 19.059, "hse06_gap_between_levels_at_gamma_ev": 0.385, "failures": [], "structure_from_the_learned_potential": {"cubic_cell_side_angstrom": 14.408, "positions_angstrom": {"Ga": [[11.593, 0.294, 1.831], [7.66, 4.82, 6.596], [13.81, 3.007, 11.376], [3.483, 13.922, 9.205], [2.622, 4.126, 10.157], [3.293, 10.093, 4.01], [1.972, 0.283, 2.999], [9.88, 13.445, 7.775], [7.068, 13.267, 11.139], [9.815, 10.61, 1.248], [11.808, 6.111, 7.634], [6.691, 7.479, 13.272], [13.428, 1.303, 5.711], [0.393, 12.648, 10.798], [3.667, 0.536, 11.393], [0.66, 12.791, 2.227], [4.347, 10.924, 12.371]], "Ge": [[8.042, 6.548, 9.971], [5.845, 5.491, 10.33], [10.524, 8.091, 12.391], [10.43, 8.385, 0.449], [13.479, 13.137, 5.832], [8.462, 5.084, 4.352], [3.36, 6.534, 12.852], [2.431, 9.967, 9.408], [1.106, 12.052, 6.584], [0.681, 8.435, 2.341], [13.439, 11.794, 3.769], [7.974, 13.964, 4.923], [10.138, 3.392, 3.681], [1.774, 12.214, 8.873], [1.392, 9.85, 5.545], [10.223, 7.736, 6.665], [0.303, 1.566, 7.861], [9.732, 0.823, 6.084], [5.222, 4.717, 6.567], [1.221, 5.411, 13.705], [11.373, 1.367, 4.356], [8.821, 2.789, 7.355], [12.762, 11.021, 14.176], [13.582, 10.77, 11.8], [4.352, 7.066, 6.399], [2.016, 6.453, 3.211], [8.102, 7.0, 7.598]], "Sb": [[4.921, 12.811, 1.873], [2.947, 1.253, 7.253], [8.09, 8.725, 11.449], [10.641, 10.271, 5.878], [4.971, 12.011, 4.687], [9.534, 4.416, 13.986], [4.913, 3.456, 8.871], [11.685, 9.475, 10.388], [11.778, 7.207, 2.432], [6.984, 1.369, 8.857], [13.213, 2.39, 0.831], [9.4, 7.531, 4.096], [4.98, 9.836, 10.045], [13.483, 9.209, 4.398], [9.553, 0.206, 0.048], [7.695, 13.241, 2.32], [9.454, 4.381, 10.63], [11.48, 5.62, 12.208], [11.43, 4.465, 1.678], [2.749, 13.622, 5.312], [4.524, 3.229, 4.471], [6.488, 4.422, 2.647], [3.479, 6.687, 10.205], [11.105, 3.634, 8.479], [1.374, 4.962, 5.412]], "Te": [[12.083, 11.91, 7.758], [8.272, 6.907, 0.875], [9.431, 14.093, 10.255], [2.643, 4.685, 1.434], [11.362, 1.984, 13.039], [4.363, 7.594, 3.755], [1.97, 8.092, 7.403], [13.478, 0.433, 9.945], [10.303, 11.949, 13.397], [8.163, 2.12, 2.361], [4.464, 8.662, 14.075], [5.931, 1.046, 5.807], [7.539, 10.45, 2.59], [4.057, 1.066, 1.694], [2.15, 10.565, 1.623], [2.518, 12.886, 12.732], [14.18, 7.563, 0.079], [6.211, 1.262, 11.849], [6.692, 11.811, 13.235], [13.06, 5.561, 5.299], [1.257, 9.158, 11.624], [0.442, 4.084, 8.697], [5.715, 12.42, 8.987], [10.99, 12.276, 3.058], [8.216, 11.724, 6.552], [6.29, 8.735, 6.893], [0.575, 2.401, 3.798], [5.638, 4.999, 12.957], [13.692, 13.514, 0.132], [13.255, 7.287, 9.504], [2.263, 2.605, 12.265]]}}, "structure_relaxed_by_dft": {"cubic_cell_side_angstrom": 14.448, "positions_angstrom": {"Ga": [[11.638, 0.275, 1.766], [7.685, 4.881, 6.642], [13.847, 2.981, 11.271], [3.512, 13.979, 9.197], [2.639, 4.073, 10.19], [3.307, 10.108, 3.972], [1.996, 0.317, 2.935], [10.003, 13.466, 7.926], [7.118, 13.27, 11.23], [9.845, 10.62, 1.304], [11.893, 6.055, 7.675], [6.695, 7.575, 13.312], [13.372, 1.332, 5.742], [0.431, 12.673, 10.753], [3.694, 0.527, 11.4], [0.654, 12.859, 2.185], [4.396, 10.94, 12.378]], "Ge": [[8.082, 6.656, 10.01], [5.864, 5.586, 10.347], [10.543, 8.182, 12.502], [10.497, 8.396, 0.552], [13.517, 13.186, 5.834], [8.446, 5.115, 4.381], [3.307, 6.649, 12.846], [2.524, 9.987, 9.402], [1.133, 12.121, 6.547], [0.644, 8.479, 2.268], [13.472, 11.862, 3.77], [7.975, 13.911, 5.185], [10.016, 3.324, 3.715], [1.844, 12.236, 8.84], [1.436, 9.885, 5.552], [10.312, 7.729, 6.755], [0.32, 1.555, 7.836], [9.752, 0.828, 6.231], [5.255, 4.695, 6.612], [1.136, 5.473, 13.592], [11.329, 1.338, 4.383], [8.916, 2.88, 7.44], [12.864, 10.991, 14.193], [13.642, 10.795, 11.776], [4.395, 7.079, 6.434], [1.908, 6.412, 3.089], [8.131, 7.053, 7.632]], "Sb": [[5.057, 12.923, 1.91], [2.975, 1.25, 7.215], [8.131, 8.836, 11.502], [10.78, 10.257, 5.933], [5.0, 12.032, 4.692], [9.419, 4.544, 14.064], [5.017, 3.471, 8.957], [11.732, 9.441, 10.414], [11.832, 7.124, 2.553], [7.063, 1.402, 8.87], [13.126, 2.49, 0.702], [9.481, 7.562, 4.187], [5.101, 9.857, 10.042], [13.554, 9.273, 4.389], [9.606, 0.107, 14.39], [7.806, 13.336, 2.522], [9.46, 4.454, 10.696], [11.449, 5.685, 12.324], [11.315, 4.435, 1.721], [2.785, 13.696, 5.252], [4.412, 3.318, 4.483], [6.422, 4.483, 2.684], [3.433, 6.663, 10.172], [11.193, 3.61, 8.628], [1.412, 4.683, 5.197]], "Te": [[12.207, 11.932, 7.821], [8.251, 6.997, 0.925], [9.504, 14.115, 10.407], [2.54, 4.679, 1.264], [11.274, 2.019, 12.992], [4.292, 7.541, 3.772], [1.991, 8.096, 7.428], [13.511, 0.392, 9.912], [10.341, 11.849, 13.401], [8.026, 2.155, 2.311], [4.451, 8.73, 14.121], [5.992, 1.112, 5.924], [7.538, 10.508, 2.617], [4.173, 1.166, 1.798], [2.129, 10.642, 1.59], [2.553, 12.869, 12.731], [14.117, 7.573, 0.02], [6.225, 1.22, 11.913], [6.729, 11.79, 13.32], [13.134, 5.563, 5.308], [1.288, 9.159, 11.592], [0.507, 4.083, 8.649], [5.764, 12.462, 9.025], [10.99, 12.31, 3.065], [8.346, 11.645, 6.777], [6.311, 8.797, 6.809], [0.418, 2.403, 3.675], [5.614, 5.104, 12.993], [13.658, 13.555, 0.121], [13.285, 7.221, 9.617], [2.253, 2.576, 12.306]]}}, "run_times": ["melt and quench on a learned NEP in LAMMPS, and an anneal on PET-MAD-S 1.6, 6 runs (100 atoms): 735 to 1,017 s each on 4 vCPUs (AMD EPYC, Intel Xeon).", "r²SCAN+rVV10 relaxation in VASP, 6 runs (100 atoms): 487 to 1,175 s each on 16 vCPUs (AMD EPYC, Intel Xeon).", "r²SCAN response to a field in VASP, with no result, 2 runs: 95 to 123 s each on 16 vCPUs (AMD EPYC).", "r²SCAN+rVV10 elastic constants in VASP, 6 runs (100 atoms): 646 to 3,573 s each on 16 vCPUs (AMD EPYC, Intel Xeon).", "HSE06 levels in VASP, 4 runs (100 atoms): 206 to 276 s each on 16 vCPUs (AMD EPYC).", "r²SCAN optical spectrum in VASP, 4 runs (100 atoms): 412 to 598 s each on 16 vCPUs (AMD EPYC, Intel Xeon).", "r²SCAN response to a field in VASP, 2 runs (100 atoms): 3,277 to 3,364 s each on 16 vCPUs (AMD EPYC, Intel Xeon).", "r²SCAN+rVV10 force constants in VASP (100 atoms): 623 s on 16 vCPUs (AMD EPYC)."]}